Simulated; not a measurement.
{"formula": "BaV6O11", "space_group": "Cmcm", "property": "phonon spectrum", "method": {"name": "harmonic phonons by finite displacements in r²SCAN+U", "program": "The DFT code for the forces and phonopy 4.13 for the interpolation, with our own scripts for the force constants and sums", "known_error": "In our tests of r²SCAN on magnetic insulators, mostly with a U, the highest optical frequency at Γ, without any longitudinal shift, was typically 1% from the measured one and at worst 35% (17 crystals), and the entropy, which lacks the spins' part, up to 22% too low (4)."}, "notes": ["The force constants are from frozen waves at 6 distinct wavevectors, on a superlattice that is at least 11 Å across.", "The LO–TO splitting is from Born charges and ε∞ found by perturbation theory with PBEsol+U, on the crystal as relaxed in PBEsol+U, with a U of 2.4 eV on V, so the longitudinal modes and the highest frequency are less sure than the rest.", "The sums over the modes are given whether or not the crystal survives to each temperature, and leave out anharmonicity, thermal expansion and the spins' part.", "An instability between the calculated wavevectors could be missed, as could a weak one to a uniform strain.", "The Debye temperature is that of a Debye spectrum with the same mean frequency, and can lie far from the usual one, which rests on the sound waves.", "The dispersion's lines are in the reciprocal axes of the conventional cell, and run from Γ up to the wave that doubles the primitive cell. A point with * is interpolated, which is least sure for the lowest branches, and can make a real mode imaginary. At ζ = 0 the longitudinal modes have their shift for that direction. Only the lowest and the highest modes are listed, and … stands for the rest.", "Wavevectors q are in the reciprocal axes of the conventional cell. After ≡ comes the shortest equivalent one.", "The remaining notes are on the crystal's structure and ground state.", "In our tests on oxides, the gap in r²SCAN with a U missed measured ones by 0.5 eV on average, and was about as often too wide as too narrow.", "r²SCAN+U can choose the wrong magnetic order, or give one to a crystal that really has none.", "With a U, an order of the d orbitals can distort a crystal far more than it really does."], "caution": "Some of these results are doubtful; see the notes after them.", "structure": {"cell": {"a": 5.801, "b": 10.159, "c": 13.315}, "sites": [["Ba", "4c", 0, 0.1692, 0.25], ["V", "4a", 0, 0, 0], ["V", "4c", 0, 0.834, 0.25], ["V", "8d", 0.25, 0.25, 0], ["V", "8f", 0, 0.4965, 0.6469], ["O", "4c", 0, 0.6529, 0.25], ["O", "8f", 0, 0.1716, 0.5847], ["O", "8f", 0, 0.3262, 0.0765], ["O", "8g", 0.2212, 0.4279, 0.25], ["O", "16h", 0.2429, 0.0885, 0.0783]], "relaxed_in": "r²SCAN+U (U = 1 eV on V)", "starting_structure": "a calculated one from the Materials Project"}, "values": {"has_imaginary_modes": false, "highest_frequency_cm-1": 731, "optical_frequencies_at_gamma_cm-1": [88, 92, 92, 96, 107, 111, 119, 120, 149, 151, 152, 163, 168, 172, 174, 176, 185, 186, 188, 190, 212, 214, 217, 219, 220, 221, 231, 231, 254, 258, 259, 273, 274, 276, 279, 294, 302, 309, 309, 311, 314, 333, 336, 341, 342, 343, 351, 353, 353, 367, 367, 370, 374, 376, 386, 387, 393, 396, 396, 398, 398, 400, 402, 404, 419, 420, 428, 429, 430, 432, 444, 452, 461, 462, 467, 470, 472, 477, 479, 481, 481, 483, 484, 490, 498, 532, 533, 534, 540, 542, 546, 562, 569, 572, 573, 591, 604, 609, 610, 612, 612, 667, 667, 716, 719], "frequencies_at_zone_boundary_cm-1": {"q = (0, 0, 1/2)": [49, 49, 52, 52, 88, 88, 113, 113, 113, 113, 116, 116, 150, 150, 170, 170, 174, 174, 176, 176, 187, 187, 208, 208, 217, 217, 219, 219, 224, 224, 248, 248, 262, 262, 277, 277, 278, 278, 302, 302, 308, 308, 322, 322, 329, 329, 340, 340, 352, 352, 356, 356, 360, 360, 365, 365, 392, 392, 393, 393, 394, 394, 400, 400, 401, 401, 420, 420, 424, 424, 427, 427, 448, 448, 459, 459, 470, 470, 476, 476, 478, 478, 483, 483, 487, 487, 498, 498, 532, 532, 539, 539, 543, 543, 568, 568, 571, 571, 605, 605, 610, 610, 612, 612, 667, 667, 717, 717], "q = (1/2, 1/2, 0)": [62, 65, 99, 100, 104, 107, 113, 116, 128, 130, 140, 152, 152, 162, 169, 172, 175, 187, 189, 192, 208, 210, 212, 224, 230, 236, 240, 241, 249, 254, 255, 255, 261, 271, 272, 281, 284, 285, 285, 294, 295, 310, 311, 319, 322, 324, 326, 338, 350, 352, 354, 361, 368, 368, 377, 378, 380, 385, 388, 389, 390, 396, 397, 398, 399, 402, 404, 411, 417, 426, 430, 432, 442, 444, 454, 459, 463, 463, 469, 470, 473, 477, 500, 502, 507, 510, 521, 522, 535, 535, 538, 541, 550, 551, 560, 563, 563, 565, 568, 582, 611, 613, 626, 627, 670, 672, 726, 731], "q = (1/2, 1/2, 1/2)": [64, 64, 100, 100, 106, 106, 115, 115, 128, 128, 147, 147, 158, 158, 165, 165, 187, 187, 192, 192, 204, 204, 214, 214, 233, 233, 247, 247, 252, 252, 254, 254, 264, 264, 278, 278, 280, 280, 294, 294, 300, 300, 312, 312, 324, 324, 340, 340, 342, 342, 365, 365, 367, 367, 375, 375, 384, 384, 388, 388, 391, 391, 396, 396, 401, 401, 410, 410, 419, 419, 434, 434, 441, 441, 457, 457, 463, 463, 469, 469, 474, 474, 502, 502, 508, 508, 521, 521, 537, 537, 538, 538, 552, 552, 557, 557, 566, 566, 576, 576, 612, 612, 627, 627, 671, 671, 728, 728], "q = (1, 0, 0) ≡ (0, 1, 0)": [97, 99, 100, 105, 111, 113, 114, 122, 124, 124, 126, 128, 148, 148, 156, 159, 165, 174, 184, 190, 191, 209, 211, 226, 228, 232, 242, 244, 245, 247, 258, 259, 269, 270, 271, 275, 278, 279, 281, 282, 306, 308, 312, 316, 318, 319, 326, 343, 352, 353, 365, 366, 368, 369, 370, 372, 373, 375, 377, 381, 381, 384, 396, 397, 409, 410, 415, 416, 419, 420, 423, 426, 445, 452, 456, 456, 458, 459, 464, 465, 478, 488, 489, 497, 504, 508, 508, 512, 516, 522, 536, 538, 538, 544, 559, 565, 572, 575, 585, 591, 611, 612, 613, 614, 674, 676, 725, 730], "q = (1, 0, 1/2) ≡ (0, 1, 1/2)": [100, 100, 101, 101, 112, 112, 115, 115, 125, 125, 128, 128, 148, 148, 158, 158, 174, 174, 181, 181, 200, 200, 219, 219, 229, 229, 244, 244, 246, 246, 266, 266, 268, 268, 273, 273, 275, 275, 279, 279, 306, 306, 315, 315, 323, 323, 327, 327, 358, 358, 366, 366, 368, 368, 369, 369, 376, 376, 379, 379, 380, 380, 398, 398, 410, 410, 413, 413, 424, 424, 424, 424, 446, 446, 457, 457, 458, 458, 467, 467, 480, 480, 492, 492, 506, 506, 510, 510, 521, 521, 538, 538, 539, 539, 562, 562, 573, 573, 589, 589, 612, 612, 612, 612, 675, 675, 727, 727]}, "dispersion_cm-1": {"(ζ, 0, 0)": {"ζ = 0": [0, 0, 0, 88, 92, 92, 96, 107, 111, 119, 120, 149, 152, 152, 163, 170, 172, "…", 661, 667, 667, 716, 719], "ζ = 1/2*": [45, 66, 94, 103, 104, 109, 113, 114, 122, 132, 145, 157, 160, 171, 174, "…", 629, 671, 675, 724, 730], "ζ = 1": [97, 99, 100, 105, 111, 113, 114, 122, 124, 124, 126, 128, 148, 148, 156, "…", 614, 674, 676, 725, 730]}, "(0, ζ, 0)": {"ζ = 0": [0, 0, 0, 88, 92, 92, 96, 107, 111, 119, 121, 149, 151, 152, 163, 168, 172, "…", 612, 667, 682, 716, 719], "ζ = 1/2*": [54, 67, 93, 98, 100, 104, 105, 107, 114, 117, 139, 150, 150, 156, 157, "…", 613, 677, 678, 720, 724], "ζ = 1": [97, 99, 100, 105, 111, 113, 114, 122, 124, 124, 126, 128, 148, 148, 156, "…", 614, 674, 676, 725, 730]}, "(0, 0, ζ)": {"ζ = 0": [0, 0, 0, 88, 92, 92, 96, 108, 111, 119, 120, 149, 151, 152, 168, 168, 172, 174, "…", 612, 667, 667, 716, 719], "ζ = 1/4*": [25, 27, 46, 71, 75, 104, 107, 109, 110, 118, 119, 133, 150, 151, 168, "…", 612, 667, 667, 716, 718], "ζ = 1/2": [49, 49, 52, 52, 88, 88, 113, 113, 113, 113, 116, 116, 150, 150, 170, 170, 174, 174, 176, 176, 187, 187, 208, 208, 217, 217, 219, 219, 224, 224, "…", 605, 605, 610, 610, 612, 612, 667, 667, 717, 717]}}, "density_of_states": {"bin_width_cm-1": 40, "percent_of_modes": [0, 2, 7, 4, 7, 7, 7, 7, 7, 11, 9, 9, 6, 6, 5, 4, 2, 0, 2]}, "mean_frequency_cm-1": 362, "mean_frequency_by_element_cm-1": {"Ba": 112, "V": 283, "O": 428}, "debye_temperature_of_the_mean_frequency_K": 695, "widest_gap_cm-1": 34, "branch_groups": [{"branches": 106, "range_cm-1": [0, 682], "kinetic_energy_percent": {"O": 61, "V": 34}}, {"branches": 2, "range_cm-1": [716, 731], "kinetic_energy_percent": {"O": 87, "V": 13}}], "zero_point_energy_meV_per_atom": 67.3, "vibrational_free_energy_meV_per_atom": {"50 K": 67, "100 K": 66, "200 K": 59, "298 K": 44, "600 K": -36, "1000 K": -198}, "vibrational_entropy_J_per_K_mol_atoms": {"50 K": 0.8, "100 K": 3.5, "200 K": 10.7, "298 K": 17.5, "600 K": 32.5, "1000 K": 44.7}, "isochoric_heat_capacity_J_per_K_mol_atoms": {"50 K": 1.9, "100 K": 6.5, "200 K": 14.8, "298 K": 19.1, "600 K": 23.2, "1000 K": 24.3}, "isochoric_specific_heat_at_298_K_J_per_g_K": 0.555, "mean_on_site_force_constant_N_per_m": {"Ba": 115, "V": 296, "O": 190}, "rms_displacement_along_one_axis_at_298_K_Å": {"Ba": 0.072, "V": 0.066, "O": 0.075}, "rms_displacement_along_one_axis_at_0_K_Å": {"Ba": 0.034, "V": 0.039, "O": 0.054}, "rms_displacement_by_axis_at_298_K_Å": {"Ba": {"a": 0.07, "b": 0.073, "c": 0.073}, "V": {"a": 0.061, "b": 0.07, "c": 0.068}, "O": {"a": 0.076, "b": 0.077, "c": 0.072}}}, "ground_state": {"method": "r²SCAN+U", "program": "dft", "energy_above_hull_meV_per_atom": 10, "magnetic_order": "ferromagnetic"}, "notes_on_the_results": {"notes": ["The optical frequencies at Γ are without the shift of the longitudinal modes, which takes none above the highest.", "The zone's boundary is listed only where a wave doubles the cell. The softest mode there has 49% of its kinetic energy on V, 26% on O and 25% on Ba, and moves the atoms mostly along a.", "The forces are those of its calculated ferromagnetic order at 0 K.", "Its d or f orbitals are ordered, and how its modes split depends on which of their states the search found.", "The remaining notes are on the crystal's structure and ground state.", "The crystal's relaxation began in space group P6_3/mmc with 36 atoms in the primitive cell, and didn't keep that symmetry."]}, "run_times": {"this_property": ["r²SCAN+U single point, 146 runs (spin-polarised): from 32 s (36 atoms, 128 k-points) to 15 min (72 atoms, 64 k-points) on 16 vCPUs (AMD EPYC), summing to 17 h.", "PBEsol+U single point, 2 runs (36 atoms, 32 k-points, spin-polarised): 40 to 48 s each on 4 vCPUs (AMD EPYC).", "PBEsol+U single point (36 atoms, 128 k-points, spin-polarised): 28 s on 16 vCPUs (AMD EPYC).", "PBEsol+U search for the lowest filling of the orbitals (36 atoms, 12 k-points, spin-polarised, light settings): 15 min on 4 vCPUs (AMD EPYC).", "PBEsol+U relaxation, 2 runs (36 atoms, spin-polarised): 31 s (147 k-points, 2 steps) and 54 s (75 k-points, 9 steps) on 16 vCPUs (AMD EPYC).", "PBEsol+U single point with band energies, 2 runs (36 atoms, 147 k-points, spin-polarised): 32 s (bands at 12 k-points) and 63 s (bands at 78 k-points) on 16 vCPUs (AMD EPYC).", "PBEsol+U DFPT permittivity and Born charges with their ground state (36 atoms, 147 k-points, 256-point k-mesh for the field's response in a reduced basis, spin-polarised): 34 min on 32 vCPUs (Intel Xeon).", "phonopy, phonon spectrum and thermal properties from given force constants (36 atoms): 34 s on 4 vCPUs (Intel Xeon).", "phonopy, phonon density of states from given force constants (36 atoms): 10 s on 4 vCPUs (Intel Xeon).", "phonopy, phonon dispersion from given force constants (36 atoms): 2 s on 4 vCPUs (Intel Xeon).", "Together these used 290 vCPU-hours."]}}